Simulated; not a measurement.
{"material": "Re(0001) on HfO₂(101) (tetragonal zirconia structure)", "family": "metal films on oxides and halides", "design": {"metal": "Re(0001)", "substrate": "t-HfO2(101)"}, "interface": "Re(0001) on HfO₂(101) (tetragonal zirconia structure)", "metal_structure": "hcp", "model": "A clean film on a clean face, at 0 K. It is strained to a common cell with at least six of its atoms to a layer, and never to a smaller one or a multiple of that, even where the two lattices match, so it usually meets the face at many different sites. The work of adhesion is the work to part them, or twice the metal's surface energy if that is less. The contact angle follows from it by the Young–Dupré equation.", "method": "r²SCAN+rVV10 with PAW at 450 eV, in the DFT code. The learned potential PET-MAD searched for the face's reconstruction and the film's placing, and DFT relaxed the lowest that it found, with the ceramic's lower half held and the film's outer layers rigid. There is no dipole correction. Each material's crystal and surface energy, and an insulator's band edges, were calculated once beforehand, and aren't among this design's timed runs.", "check_against_measurements": {"summary": "The work of adhesion was compared with published wetting, mostly read at second hand (Harding 1970, Ogino 1973, Li 1992, Gladkikh 2015, and others). Nearly all is of liquid drops, whose works were divided by 0.78, the median ratio of the liquids' measured tensions to the calculated surface energies. On 46 pairs, changes were 0.73 J/m² off, against 0.84 for predicting none, but changes of substrate alone were no better than predicting none, and Fe, Co and Ni on silica came out about 1 J/m² too low. So the least change is supported only for a change of metal. A single contact angle, fitted to all pairs, does better, at 0.60. Pairs that reacted in the laboratory were left out, though some are allowed here, such as Ti on MgO. The angle was not scored, and the height and the barrier are unchecked. Three pairs that were found later, on Y₂O₃ and BaTiO₃, were missed by 0.4 to 0.6 J/m², and leave those figures nearly as they are. Only 16 of the listed crystals were compared, so the rest are unchecked, as are films of Sb, Bi and compounds.", "properties": {"work of adhesion": {"bar": "missed, with an error in a change of 0.73 J/m² where at most 0.45 was allowed, and 73% of signs right where 80% were needed", "least_change_taken_as_resolved": "0.8 J/m²"}}, "failed": {"a work of adhesion's change between two substrates": "an error in a change of 0.68 J/m², against a bar of 0.45 and 0.60 for predicting no change"}}, "work_of_adhesion_J_per_m2": 1.51, "work_to_part_J_per_m2": 1.51, "work_to_part_before_sides_relax_J_per_m2": 2.03, "work_to_part_by_PET_MAD_J_per_m2": 1.33, "given_back_as_sides_relax_J_per_m2": {"film": 0.12, "ceramic": 0.39}, "contact_angle_degrees": 122, "metal_surface_energy_J_per_m2": 3.21, "ceramic_surface_energy_mean_of_both_faces_J_per_m2": 1.57, "first_layer_above_highest_ceramic_atom_angstrom": 1.65, "first_layer_to_nearest_ceramic_atom": {"Re–O": {"least_angstrom": 2.24, "mean_angstrom": 2.41, "film_atoms": 7, "film_atoms_near_the_least": 6, "near_means_within_angstrom": 0.35}, "Re–Hf": {"least_angstrom": 2.92, "mean_angstrom": 3.16, "film_atoms": 7, "film_atoms_near_the_least": 6, "near_means_within_angstrom": 0.35}}, "in_the_top_angstrom_of_a_cell_of_the_bare_face": "2 O and 2 Hf", "area_angstrom2": 44.9, "film_principal_strains": [-0.0034, -0.0199], "angle_as_laid_between_film_shortest_in_plane_bond_and_face_shortest_repeat_degrees": 19.4, "k_mesh": [4, 4, 1], "electron_barrier_with_HSE06_edges_eV": 2.32, "ceramic_HSE06_gap_on_its_mesh_eV": 6.36, "barrier_range_over_the_middle_atoms_eV": 0.5, "barrier_definition": "The bulk's HSE06 conduction edge, lined up on the electrostatic potential at the slab's middle atoms, less the slab's r²SCAN+rVV10 Fermi level. The range is the span of those atoms' line-ups. That span is between single sites of a thin, relaxed slab, and isn't the mean's error. In 173 test designs the innermost atoms alone moved the mean by at most about 0.25 eV.", "bulk_HSE06_and_r2SCAN_edges_seconds_on_16_CPUs": 11, "structure_relaxed_by_PET_MAD": {"cell_angstrom": [[0.0, -7.137, 0.0], [6.285, -3.569, 0.0], [0.0, 0.0, 27.308]], "elements": ["O", "O", "O", "O", "Hf", "Hf", "Hf", "Hf", "O", "O", "O", "O", "O", "O", "O", "O", "Hf", "Hf", "Hf", "Hf", "O", "O", "O", "O", "O", "O", "O", "O", "Hf", "Hf", "Hf", "Hf", "O", "O", "O", "O", "Re", "Re", "Re", "Re", "Re", "Re", "Re", "Re", "Re", "Re", "Re", "Re", "Re", "Re", "Re", "Re", "Re", "Re", "Re", "Re", "Re", "Re", "Re", "Re", "Re", "Re", "Re", "Re"], "positions_angstrom": [[5.249, -5.54, 5.5], [5.249, -9.108, 5.5], [1.784, -7.182, 5.749], [1.784, -3.613, 5.749], [4.037, -7.074, 6.448], [4.037, -3.506, 6.448], [0.816, -5.418, 6.359], [0.816, -1.849, 6.359], [3.204, -5.347, 7.045], [3.204, -8.916, 7.045], [5.906, -7.262, 7.266], [5.906, -3.693, 7.266], [1.049, -5.47, 8.417], [1.049, -1.901, 8.417], [3.782, -7.137, 8.719], [3.782, -3.569, 8.719], [6.078, -7.137, 9.303], [6.078, -3.569, 9.303], [2.936, -5.353, 9.303], [2.936, -1.784, 9.303], [5.219, -5.396, 9.957], [5.234, -8.914, 9.972], [1.685, -7.215, 10.227], [1.65, -3.658, 10.149], [3.101, -5.219, 11.423], [3.126, -2.004, 11.402], [5.944, -7.154, 11.721], [5.71, -3.62, 11.659], [1.821, -7.169, 12.276], [1.832, -3.602, 12.18], [4.986, -5.433, 12.274], [5.021, -8.931, 12.253], [0.87, -5.458, 12.811], [1.015, -1.79, 12.855], [3.726, -7.115, 12.971], [3.668, -3.604, 13.471], [3.254, -6.702, 15.114], [4.095, -9.229, 15.129], [6.839, -9.606, 15.035], [4.945, -11.705, 15.11], [7.593, -12.261, 15.078], [5.886, -14.287, 15.254], [2.354, -11.211, 15.216], [7.981, -10.698, 17.23], [2.573, -9.669, 17.302], [5.311, -10.182, 17.267], [3.513, -12.254, 17.312], [6.206, -12.728, 17.33], [4.376, -7.642, 17.336], [7.084, -15.316, 17.344], [3.193, -6.63, 19.583], [4.091, -9.179, 19.583], [6.784, -9.689, 19.583], [4.988, -11.728, 19.583], [7.682, -12.238, 19.583], [5.886, -14.277, 19.583], [2.295, -11.218, 19.583], [7.982, -10.708, 21.808], [2.594, -9.689, 21.808], [5.288, -10.199, 21.808], [3.492, -12.238, 21.808], [6.186, -12.748, 21.808], [4.39, -7.65, 21.808], [7.084, -15.297, 21.808]]}, "structure_relaxed_by_DFT": {"cell_angstrom": [[0.0, -7.137, 0.0], [6.285, -3.569, 0.0], [0.0, 0.0, 27.308]], "elements": ["O", "O", "O", "O", "Hf", "Hf", "Hf", "Hf", "O", "O", "O", "O", "O", "O", "O", "O", "Hf", "Hf", "Hf", "Hf", "O", "O", "O", "O", "O", "O", "O", "O", "Hf", "Hf", "Hf", "Hf", "O", "O", "O", "O", "Re", "Re", "Re", "Re", "Re", "Re", "Re", "Re", "Re", "Re", "Re", "Re", "Re", "Re", "Re", "Re", "Re", "Re", "Re", "Re", "Re", "Re", "Re", "Re", "Re", "Re", "Re", "Re"], "positions_angstrom": [[5.249, -5.54, 5.5], [5.249, -9.108, 5.5], [1.784, -7.182, 5.749], [1.784, -3.613, 5.749], [4.037, -7.074, 6.448], [4.037, -3.506, 6.448], [0.816, -5.418, 6.359], [0.816, -1.849, 6.359], [3.204, -5.347, 7.045], [3.204, -8.916, 7.045], [5.906, -7.262, 7.266], [5.906, -3.693, 7.266], [1.049, -5.47, 8.417], [1.049, -1.901, 8.417], [3.782, -7.137, 8.719], [3.782, -3.569, 8.719], [6.078, -7.137, 9.303], [6.078, -3.569, 9.303], [2.936, -5.353, 9.303], [2.936, -1.784, 9.303], [5.208, -5.397, 9.88], [5.224, -8.912, 9.898], [1.69, -7.207, 10.203], [1.646, -3.645, 10.131], [3.122, -5.19, 11.391], [3.137, -2.001, 11.376], [5.924, -7.161, 11.694], [5.676, -3.618, 11.594], [1.834, -7.182, 12.248], [1.835, -3.617, 12.166], [5.001, -5.426, 12.282], [5.013, -8.938, 12.27], [0.868, -5.475, 12.734], [1.006, -1.796, 12.775], [3.721, -7.091, 12.907], [3.67, -3.582, 13.446], [3.251, -6.715, 15.071], [4.101, -9.234, 15.099], [6.844, -9.615, 14.998], [4.937, -11.727, 15.074], [7.586, -12.266, 15.035], [5.873, -14.296, 15.2], [2.335, -11.207, 15.18], [7.972, -10.715, 17.161], [2.574, -9.678, 17.227], [5.302, -10.197, 17.185], [3.49, -12.254, 17.233], [6.192, -12.736, 17.227], [4.366, -7.651, 17.243], [7.078, -15.325, 17.25], [3.181, -6.643, 19.532], [4.079, -9.192, 19.532], [6.772, -9.702, 19.532], [4.977, -11.741, 19.532], [7.67, -12.251, 19.532], [5.874, -14.29, 19.532], [2.283, -11.232, 19.532], [7.97, -10.722, 21.757], [2.582, -9.702, 21.757], [5.276, -10.212, 21.757], [3.48, -12.251, 21.757], [6.174, -12.761, 21.757], [4.378, -7.663, 21.757], [7.072, -15.31, 21.757]]}, "notes_on_the_results": {"warnings": ["The ceramic's top, from which the height is taken, is at its highest O, and 0.35 Å above the bare face's. Of the atoms in its outer 1 Å, 1 of 4 O has risen by 0.35 Å, 2 of 4 Hf have risen by 0.12 to 0.13 Å and 2 of 4 O have sunk by 0.13 to 0.19 Å. The rest have kept their heights within 0.1 Å."]}, "run_times": ["search of a film's placings with PET-MAD (64 atoms): 68 s on 16 vCPUs (AMD EPYC).", "r²SCAN+rVV10 relaxation of a slab, 5 runs (28 to 64 atoms): 56 to 153 s each on 16 vCPUs (AMD EPYC, Intel Xeon).", "r²SCAN+rVV10 levels of a slab (64 atoms): 71 s on 16 vCPUs (AMD EPYC)."]}